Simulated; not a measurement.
{"formula": "TmIr3B2", "space_group": "P6/mmm", "property": "surface energy and work function", "of": {"face": "(1 0 -1 0)", "terminations": ["TmIr, with B at 1.56 Å beneath it as cut", "B, with 2 Ir at 0.78 Å beneath it as cut"]}, "method": {"name": "r²SCAN on a slab", "program": "our DFT code", "known_error": "In our r²SCAN tests, work functions were 0.2 eV too low on average and up to 0.7 (37 faces of 16 crystals), and five elements' mean surface energies within 21% of measurement; compounds' are untested."}, "notes": ["The surface stress is rough: in our test on one face of a metal, it went from 0.8 to 1.9 N/m with the mesh and the thickness.", "The cut breaks 23.7 Tm–Ir (3.12 Å), 17.8 Tm–B (3.13 Å), 11.9 Ir–B (2.21 Å) and 11.9 Ir–Ir (2.71 Å) bonds per nm², for the two new faces together.", "The slab's two sides differ, so its energy and stress are their means, and any pair of numbers is in the order of the terminations.", "The slab is bare and stoichiometric. A learned potential (PET-OMat) chose its cut and starting positions, from which r²SCAN relaxed it, with its middle held. A reconstruction may have been missed, and no other thickness was tried.", "The values leave out spin–orbit coupling.", "The remaining notes are on the crystal's structure and ground state.", "Tm is calculated as trivalent, with its 4f electrons held in the core, so their moment and levels are left out. Its PAW file is pslibrary's, regenerated with an added f projector that was set by agreement with VASP.", "The ground state's values with spin–orbit coupling are our DFT code's without it, plus the changes that VASP finds in r²SCAN, since our DFT code can't add it with our PAW files that hold 4f electrons in the core."], "values": {"mean_surface_energy_J_per_m2": 2.3, "work_function_eV": [4.87, 5.31], "mean_tensile_surface_stress_averaged_over_directions_N_per_m": 1.2, "outer_atoms_move_out_from_slab_middle_A": [{"Tm": -0.27, "Ir": 0.07}, {"B": -0.5}]}, "structure": {"cell": {"a": 5.42, "c": 3.112}, "sites": [["Tm", "1a", 0, 0, 0], ["Ir", "3g", 0.5, 0, 0.5], ["B", "2c", "1/3", "2/3", 0]], "relaxed_in": "r²SCAN", "starting_structure": "a calculated one from the Materials Project", "slab": {"atoms": 18, "thickness_A": 14.1, "surface_cell": {"a": 3.11, "b": 5.42, "gamma": 90.0}}}, "ground_state": {"method": "r²SCAN", "program": "our DFT code", "energy_above_hull_meV_per_atom": 5, "magnetic_order_without_4f_moments": "none"}, "run_times": {"this_property": ["The learned potential PET-OMat, first guess at the structure, which DFT may not use (6 atoms): 11 s on 4 vCPUs (AMD EPYC).", "The learned potential PET-OMat, screening and relaxations of candidate slabs, 3 runs (at most 112 atoms): from 38 s (1 face) to 4.6 min (11 faces) on 16 vCPUs (AMD EPYC), summing to 6.7 min.", "Our DFT code, r²SCAN relaxation in a fixed cell, 6 runs (cell with vacuum): from 34 s (18 atoms, 84 k-points, 5 steps) to 2.4 min (72 atoms, 20 k-points, 9 steps) on 16 vCPUs, summing to 7.7 min.", "Our DFT code, r²SCAN single point, 8 runs: from 12 s (12 atoms, 1,260 k-points) to 2.1 min (72 atoms, 42 k-points, cell with vacuum) on 16 vCPUs, summing to 8.3 min.", "Our DFT code, r²SCAN single point, 3 runs (6 atoms): from 19 s (2,100 k-points) to 67 s (2,592 k-points) on 4 vCPUs (Intel Xeon), summing to 2.5 min.", "Together these used 6.2 vCPU-hours.", "These runs were for 6 cuts of its faces together."]}}